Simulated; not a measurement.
{"formula": "Ca6AgZn2", "space_group": "Immm", "property": "magnetic ground state among collinear orders", "method": {"name": "r²SCAN", "program": "dft", "known_error": "On metals with no moment on V to Ni or in an f shell in our tests, it told rightly whether a magnet has a net moment or is an antiferromagnet in 4 of 7, gave moments to 7 of 18 that have no magnetic order, and made weak magnets' moments several times too large. Its competing phases and elements may have used any of our builds. Put on one zero, their energies agreed within 0.13 meV per atom in nine of ten, but about one magnetic run in fifty ended in another state."}, "notes": ["The moments are spins alone, and a site's is that within a sphere whose radius is about 0.4 of its atom's shortest bond.", "A label such as Zn1 counts that element's sites, in the structure's order.", "The polarisation is averaged over about 0.1 eV."], "caution": "Some of these results are doubtful; see the notes after them.", "values": {"magnetic_order": "ferromagnetic", "kind_of_order_is_decided_in_this_method": false, "net_moment_μB_per_formula_unit": 0.24, "magnetisation_T": 0.01, "site_moments_μB": {"Zn1": 0.13}, "spin_polarisation_at_fermi_level_percent": 1, "list_of_orders": [{"order": "parallel spins", "energy_meV_per_magnetic_atom": 0}, {"order": "no moments", "energy_meV_per_magnetic_atom": 11.4}]}, "structure": {"cell": {"a": 10.279, "b": 10.105, "c": 10.791}, "sites": [["Ca", "8l", 0, 0.3105, 0.3341], ["Ca", "8m", 0.188, 0, 0.2525], ["Ca", "8n", 0.1752, 0.2697, 0], ["Ag", "2a", 0, 0, 0], ["Ag", "2c", 0.5, 0.5, 0], ["Zn", "4e", 0.3291, 0, 0], ["Zn", "4j", 0.5, 0, 0.3852]], "relaxed_in": "r²SCAN", "starting_structure": "a calculated one from the Alexandria database"}, "ground_state": {"method": "r²SCAN", "program": "dft", "energy_above_hull_meV_per_atom": 39}, "notes_on_the_results": {"notes": ["By their coarse meshes of k-points, the list's energies can be several meV off.", "The magnetic order is undecided, since no order with opposed spins was tried. The values are for parallel spins. DFT often gives a metal weak moments that the real one lacks, so this one's may not be real.", "This is the lowest state found from two collinear starts. The list's distances and energies, per magnetic atom, are from rougher runs with fewer k-points, on the structure relaxed from parallel spins. With the two compared states relaxed and with the full k-points, the best other state lies 5.2 meV per magnetic atom higher. The atoms that count as magnetic here are half of the Zn."]}}